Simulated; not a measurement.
{"what": "The least recoil energy that knocks Cl off a surface, as in sputtering and in the ion step of plasma atomic layer etching", "surface": "bare Si(100), with buckled dimers (p(2×2)), then modified (added Cl: 4 in the cell, or 3.4 per nm²)", "kick": "It's given to the Cl atom, along the outward normal.", "series": "Other records change the material, its ending, the modifier, its coverage, the kicked atoms or the angle.", "method": "Born–Oppenheimer molecular dynamics in plane-wave PAW DFT, with r²SCAN in VASP, a cutoff of 400 eV and no dipole correction. It has a shifted 2×2 mesh, Gaussian smearing of 0.08 eV, whose free energy it follows, and the PAW files Cl, H and Si.", "search": "The kicked atoms are given one common velocity, and the rest start still, at 0 K. Velocity Verlet moves them on VASP's forces, with no thermostat and a time step that keeps each move under about 0.1 Å. As bonds stretch, the electrons are solved again from spin-polarised starts, and a lower state is taken. A trial near the threshold then goes back to about where that state became the lower. The energy that it still gains is added to the outward motion of the kicked atoms and their ligands. A trial ends once the leading atom has turned back, or has come clear, with whatever it carries, by 2.5 Å more than the covalent radii's sum and at least 4 Å, or by 0.8 Å less once it's over the whole slab and pulled by under 0.2 eV/Å. One that does neither in 1.6 ps or 700 steps, or that nears the slab's next image, counts as not leaving. One that is clear counts as leaving if it has energy to spare. That is its kinetic energy along the normal, less the binding that remains and the numerical drift of the total energy, of which a hot molecule, or one with atoms that weren't kicked, is charged only its rise's share. The binding comes from the slab and the fragment calculated apart, each neutral and as it stands. Kicks are tried until one that takes it off and one that doesn't lie within 6%. That assumes that a stronger kick never does less, which can fail where the atom runs into others or can take them with it. Where that seemed likely, a weaker kick was tried too.", "limits": "This is one site and one direction, and counts only the first flight. What leaves is taken to be neutral, and the electrons stay in their lowest state that was found. Their total spin is free to change, which a real flight may be too quick for, and would then cost more. There are no vibrations, which would spread the threshold, and no spin–orbit coupling, which would lower it for a heavy open-shell atom. It isn't the ion energy at which sputtering begins, since an ion passes on only part of its energy, and that has to be turned outwards.", "check_against_measurements": "Three thresholds in r²SCAN were checked against electron-beam damage. A threshold's largest part is the energy to free an atom, which was checked by 24 elements' cohesive energies, without zero-point or spin–orbit terms. In r²SCAN those are a mean of 0.36 eV (6%) off, and the differences between elements 0.51 eV (25%), of which 94% have the right sign. The three thresholds meet the marks that were set beforehand, but those differences miss theirs, of 20%, so a comparison between elemental solids is rough. Its bonds to other elements weren't checked.", "slab": "Cl₄H₁₆Si₅₆, over 118 Å². The slab was cut from the bulk crystal, with 7 atomic layers and an H-capped back. The lowest 2 layers and their H are held. Of the surface before its modification: The p(2×2) buckling stands in for the real face's closely related c(4×2). The modified layer is the lowest, in r²SCAN+rVV10 in our DFT code, of those that learned potentials proposed after 4,885 trial structures. A plasma leaves a layer that is less ordered, and often thicker. Its lattice is r²SCAN+rVV10's, from our DFT code. Its free atoms were relaxed in r²SCAN in VASP, to a largest force of 0.03 eV/Å.", "threshold_in_r²SCAN": {"eV": 5.05, "between_eV": [4.82, 5.085], "found": "where the spare energy vanishes, by interpolation", "the_Cl_leaves_just_above_it_as": "Cl", "ratio_to_the_frozen_removal_energy": 1.24}, "the_kicked_atoms": {"about": "In r²SCAN, before the kick. Bonds are judged by distance, up to 1.25 times the covalent radii's sum, but none is counted between a compound's cations, and only one for an H on a non-metal. Bader's charges scatter by about 0.1 e between like atoms, and divide a bond between the host's own atoms unreliably.", "kicked_mass_Da": 35.5, "depth_of_the_Cl_under_the_highest_atom_Å": 0.0, "bonds_to_the_rest_Å": {"Cl–Si": [2.06]}, "Bader_charges_e": {"the_kicked_Cl": -0.74, "mean_of_the_atoms_that_hold_it": {"Si": 0.73}}, "the_slab's_gap_on_these_k_points_eV": 0.88}, "frozen_removal_energy": {"about": "The energy to take the kicked atoms far away with every atom frozen, theirs and the slab's, as single points on the r²SCAN structure. The slab and the free atoms are each neutral, and each the lowest that a few starting spins led to. The other methods start from r²SCAN's electronic states, and only rVV10 has long-range dispersion. Nothing relaxes, so it's more than a desorption energy.", "eV": {"r²SCAN": 4.07, "r²SCAN+rVV10": 4.17, "PBEsol": 4.33, "RPBE": 3.82, "HSE06": 4.09}, "the_methods": "agree that it costs energy", "spread_eV": 0.51, "spread_%_of_r²SCAN's": 12.4, "moments_in_r²SCAN_μB": {"free Cl": 1, "the slab that is left": 1.0}}, "trials_in_r²SCAN": [{"kick_eV": 4.82, "outcome": "Cl comes clear, but would fall back", "after_fs": 129, "steps_calculated": 43, "highest_rise_Å": 2.95, "kinetic_energy_along_the_normal_eV": 0.19, "binding_that_remains_eV": 0.45, "spare_eV": -0.3, "gained_by_changes_of_spin_state_eV": 0.01, "drift_of_the_total_energy_%_of_the_kick": 0.6}, {"kick_eV": 5.085, "outcome": "Cl leaves", "after_fs": 105, "steps_calculated": 36, "highest_rise_Å": 2.97, "kinetic_energy_along_the_normal_eV": 0.49, "binding_that_remains_eV": 0.41, "spare_eV": 0.04, "gained_by_changes_of_spin_state_eV": 0.03, "drift_of_the_total_energy_%_of_the_kick": 0.6}, {"kick_eV": 5.998, "outcome": "Cl leaves", "after_fs": 71, "steps_calculated": 32, "highest_rise_Å": 2.82, "kinetic_energy_along_the_normal_eV": 1.66, "binding_that_remains_eV": 0.34, "spare_eV": 1.29, "gained_by_changes_of_spin_state_eV": 0.04, "drift_of_the_total_energy_%_of_the_kick": 0.5}], "the_slowest_flight_that_left": {"about": "In r²SCAN, after the kick of 5.085 eV. The rise, the kinetic energy and the pull are along the normal, for the centre of mass of the kicked atoms with any ligands that hung on them, less any that have broken away. Their moment is that within the PAW spheres, which hold only part of it.", "columns": ["fs", "rise_Å", "kinetic_energy_eV", "the_cell's_potential_energy_eV", "pull_back_eV_per_Å", "moment_μB"], "rows": [[10.14, 0.51, 4.11, 0.93, 2.67, 0.0], [22.5, 1.04, 2.75, 2.12, 2.35, 0.0], [37.86, 1.57, 1.66, 3.13, 1.8, 0.0], [57.89, 2.08, 0.93, 3.85, 0.95, 0.37], [81.65, 2.56, 0.61, 4.09, 0.44, 0.46]], "hardest_pull_eV_per_Å": 2.68, "at_a_rise_of_Å": 0.6, "as_Cl_comes_clear": {"angle_from_the_normal_deg": 19, "kinetic_energy_of_its_sideways_motion_eV": 0.06, "kinetic_energy_of_the_slab_eV": 0.33, "largest_move_of_an_atom_of_the_slab_Å": 0.54}}, "least_energy_of_a_particle_that_could_give_the_kick": {"about": "By the kinematics of one elastic head-on collision, from the r²SCAN threshold. They hold only for one direct hit from behind the atom, as by an electron that has crossed a thin foil, and aren't thresholds for a plasma's ions.", "an_ion_eV": {"He": 13.9, "Ne": 5.46, "Ar": 5.07, "Kr": 6.04, "Xe": 7.54}, "an_electron_keV": 76.0}, "tests_of_the_method": {"The frozen removal energy in r²SCAN on a Γ-centred 3×3 mesh": {"eV": 4.07, "difference_eV": 0.0, "difference_%": 0.0}}, "structure": {"about": "In Å, with atoms counted from 0.", "cell": [[10.872, 0.0, 0.0], [0.0, 10.872, 0.0], [0.0, 0.0, 24.9]], "symbols": ["Si", "Si", "Si", "Si", "Si", "Si", "Si", "Si", "Si", "Si", "Si", "Si", "Si", "Si", "Si", "Si", "H", "H", "H", "H", "H", "H", "H", "H", "H", "H", "H", "H", "H", "H", "H", "H", "Si", "Si", "Si", "Si", "Si", "Si", "Si", "Si", "Si", "Si", "Si", "Si", "Si", "Si", "Si", "Si", "Si", "Si", "Si", "Si", "Si", "Si", "Si", "Si", "Si", "Si", "Si", "Si", "Si", "Si", "Si", "Si", "Si", "Si", "Si", "Si", "Si", "Si", "Si", "Si", "Cl", "Cl", "Cl", "Cl"], "positions": [[5.436, 5.436, 2.928], [8.154, 8.154, 2.928], [5.436, 0.0, 2.928], [8.154, 2.718, 2.928], [0.0, 5.436, 2.928], [2.718, 8.154, 2.928], [0.0, 0.0, 2.928], [2.718, 2.718, 2.928], [9.513, 6.795, 4.287], [1.359, 9.513, 4.287], [9.513, 1.359, 4.287], [1.359, 4.077, 4.287], [4.077, 6.795, 4.287], [6.795, 9.513, 4.287], [4.077, 1.359, 4.287], [6.795, 4.077, 4.287], [4.622, 4.638, 2.007], [6.25, 6.233, 2.007], [7.356, 7.339, 2.007], [8.951, 8.968, 2.007], [4.644, 10.056, 2.0], [6.227, 0.815, 2.0], [7.338, 1.927, 2.0], [8.969, 3.509, 2.0], [0.791, 6.251, 2.0], [10.08, 4.62, 2.0], [3.533, 8.945, 2.0], [1.903, 7.362, 2.0], [0.814, 0.798, 2.007], [10.057, 10.074, 2.007], [1.92, 1.904, 2.007], [3.515, 3.532, 2.007], [8.172, 5.417, 5.64], [0.03, 8.124, 5.65], [8.144, 0.01, 5.648], [10.831, 2.759, 5.638], [2.708, 5.446, 5.648], [5.395, 8.194, 5.638], [2.736, 10.853, 5.64], [5.466, 2.688, 5.65], [1.373, 6.781, 7.082], [4.066, 9.523, 7.099], [1.345, 1.373, 6.886], [4.086, 4.067, 6.939], [6.78, 6.809, 6.886], [9.522, 9.503, 6.939], [6.809, 1.345, 7.082], [9.502, 4.087, 7.099], [0.0, 5.45, 8.494], [2.704, 8.154, 8.494], [0.041, -0.007, 8.235], [2.725, 2.677, 8.234], [5.476, 5.428, 8.235], [8.161, 8.113, 8.235], [5.436, 10.886, 8.494], [8.139, 2.718, 8.494], [4.177, 6.75, 9.728], [6.84, 9.413, 9.727], [4.044, 1.472, 9.76], [6.682, 4.11, 9.761], [9.48, 6.907, 9.76], [1.246, 9.546, 9.76], [9.613, 1.315, 9.728], [1.404, 3.977, 9.727], [3.492, 4.662, 10.5], [5.999, 7.591, 10.957], [2.27, 0.448, 10.923], [5.047, 3.107, 11.171], [7.706, 5.884, 10.923], [10.481, 8.544, 11.169], [8.927, 10.099, 10.5], [0.563, 2.156, 10.957], [0.061, 2.658, 12.894], [5.497, 8.093, 12.894], [8.189, 5.401, 12.874], [2.754, -0.034, 12.874]], "held_atoms": [0, 1, 2, 3, 4, 5, 6, 7, 8, 9, 10, 11, 12, 13, 14, 15, 16, 17, 18, 19, 20, 21, 22, 23, 24, 25, 26, 27, 28, 29, 30, 31], "kicked_atoms": [72], "direction_of_the_kick": [0, 0, 1], "moves_of_over_0.2_Å_by_the_end_of_the_trial_at_5.085_eV": {"Si 50": [-0.09, 0.06, 0.21], "Si 51": [-0.06, 0.09, 0.21], "Si 62": [0.09, 0.12, 0.29], "Si 63": [-0.12, -0.09, 0.29], "Si 66": [-0.09, 0.09, 0.27], "Si 71": [-0.08, 0.08, 0.53], "Cl 72": [0.34, -0.34, 2.97], "Cl 75": [0.14, -0.14, 0.1]}}, "run_times": ["r²SCAN relaxation in VASP (76 atoms): 332 s on 32 vCPUs (Intel Xeon).", "single point in VASP (r²SCAN), 7 runs (75 to 76 atoms): 67 to 502 s each on 32 vCPUs (AMD EPYC, Intel Xeon).", "single points of a free atom or molecule in VASP, in several spin states (r²SCAN) (1 atoms): 31 s on 16 vCPUs (AMD EPYC).", "a leg of a r²SCAN trajectory in VASP, 3 runs (76 atoms): 4,205 to 4,283 s each on 32 vCPUs (AMD EPYC).", "single points in VASP (r²SCAN, r²SCAN+rVV10, PBEsol, RPBE), 2 runs (75 to 76 atoms): 164 to 229 s each on 32 vCPUs (AMD EPYC).", "single points of a free atom or molecule in VASP, in several spin states (r²SCAN, r²SCAN+rVV10, PBEsol, RPBE) (1 atoms): 41 s on 16 vCPUs (AMD EPYC).", "r²SCAN single point in VASP, with Bader's charges by critic2 (76 atoms): 93 s on 32 vCPUs (AMD EPYC).", "single points in VASP (r²SCAN, HSE06), 2 runs (75 to 76 atoms): 551 to 1,159 s each on 32 vCPUs (AMD EPYC).", "single points of a free atom or molecule in VASP, in several spin states (r²SCAN, HSE06) (1 atoms): 42 s on 16 vCPUs (Intel Xeon)."]}